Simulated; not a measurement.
{"formula": "LaAl3", "space_group": "P6_3/mmc", "property": "optical response and colour of a metal", "method": {"name": "r²SCAN", "program": "dft", "known_error": "In our tests on 21 metals, its reflectance near 633 nm missed the measured one by 4 percentage points in the median, but by 19 to 28 in copper, TiN and AuAl₂, and in an earlier test by 38 in VN."}, "notes": ["The spectrum is that of independent particles, without local fields or spin–orbit coupling. The free electrons' damping isn't calculated, but taken as 0.1 eV. The transitions between bands are smeared by 0.1 eV, and their lifetimes, which would smooth peaks and dips, are left out.", "A reflectance is a flat surface's at normal incidence, and the colour is that of its mirror reflection in daylight. They and ε are means over polarisations. The film is free-standing and has that mean ε, and the sunlight is AM1.5G. The sphere is far smaller than the wavelength, and a value for a range is a mean over photon energy.", "r²SCAN misplaces the f levels of La, so the transitions from or to them are unreliable.", "The lowest plasmon is taken as the first energy at which ε₁ rises through zero with an ε₂ under 2, or under 5 if that zero is sharp. The strongest peak of energy loss can lie far higher. Over 8 eV ε₁ often grazes zero, so the plasmon can be many eV wide, and another zero could have counted. Its energy hasn't been tested against measurement.", "The remaining notes are on the crystal's structure and ground state.", "A crystal with this formula and space group has been made, but this one began from another, predicted structure, and needn't have the same arrangement of atoms."], "structure": {"cell": {"a": 5.684, "c": 18.103}, "sites": [["La", "2c", "1/3", "2/3", 0.25], ["La", "4f", "1/3", "2/3", 0.0385], ["Al", "2a", 0, 0, 0], ["Al", "2b", 0, 0, 0.25], ["Al", "2d", "1/3", "2/3", 0.75], ["Al", "12k", 0.1683, 0.3366, 0.6285]], "relaxed_in": "r²SCAN", "starting_structure": "a calculated one from the Alexandria database"}, "values": {"unscreened_plasma_energy_of_free_electrons_eV": 3.33, "least_unscreened_plasma_energy_over_polarisations_eV": 3.13, "polarisation_of_plasmon_and_onset": "along c", "lowest_plasmon_eV": 13.43, "interband_onset_eV": null, "reflectance_percent": {"450 nm": 63, "550 nm": 63, "633 nm": 66, "650 nm": 67}, "permittivity_at_633_nm": {"ε1": -11, "ε2": 25}, "interband_ε2": {"0.5 eV": 125, "0.75 eV": 73, "1 eV": 56, "1.25 eV": 53, "1.5 eV": 40, "2 eV": 25, "3 eV": 18, "5 eV": 6.8}, "plasmonic_quality_−ε1/ε2_at_633_nm": 0.43, "colour_CIELAB": {"L*": 84, "a*": 2, "b*": 1, "C*": 2}, "sunlight_absorbed_by_an_opaque_piece_percent": 31, "daylight_through_a_10_nm_film_percent": 18, "width_of_hyperbolic_range_eV": 0.0, "absorption_of_a_small_sphere_in_water_um2_per_um3": {"400 to 700 nm": 12, "700 to 1350 nm": 3.1}, "mean_interband_ε2_from_800_to_2500_nm": 64}, "ground_state": {"method": "r²SCAN", "program": "dft", "energy_above_hull_meV_per_atom": 52, "magnetic_order": "none"}, "notes_on_the_results": {"notes": ["The free electrons' plasma energy is 3.33 eV (3.1 across c and 3.7 along c). The plasmon is given for light polarised along c, where the crystal conducts best. With the transitions between bands, the lowest plasmon lies at 13.43 eV, where that polarisation's ε₁ rises through zero and ε₂, with the free electrons' part, is 0.16.", "For light polarised along c, the ε₂ of the transitions between bands is already over 1 at 0.3 eV, the lowest energy that is looked at, so no onset is given. A clear window, in which it stays under 1 just above the plasmon, is looked for only where the plasmon lies under 5 eV.", "At 633 nm, depending on the polarisation, it reflects 64% across c and 70% along c, a contrast of 6 points.", "The absorption of a small sphere of it in water has no strong, clear peak between 0.5 and 5 eV, but rises to 67 μm² per μm³ by 5 eV. The sphere's plasmon needs ε₁ near −3.5 and a small ε₂.", "The remaining notes are on the crystal's structure and ground state.", "The crystal lies 52 meV per atom above another structure of this formula, one from the Materials Project in space group P6_3/mmc too but with its atoms arranged differently."]}, "run_times": {"this_property": ["r²SCAN single point with independent-particle optics (24 atoms, 192 k-points, 279 bands, k·p interpolation between the k-points): 65 s on 16 vCPUs (Intel Xeon)."]}}